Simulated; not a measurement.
{"formula": "Nd10Au3As8O10", "space_group": "I4/m", "property": "surface energy and work function", "of": {"face": "(2 1 3)", "terminations": ["As, with Au at 0.14 Å beneath it as cut", "As, with 5 O at 0.40 Å beneath it as cut"]}, "method": {"name": "r²SCAN on a slab", "program": "our DFT code", "known_error": "In our r²SCAN tests, work functions were 0.2 eV too low on average and up to 0.7 (37 faces of 16 crystals), and five elements' mean surface energies within 21% of measurement; compounds' are untested."}, "notes": ["The surface stress is rough: in our test on one face of a metal, it went from 0.8 to 1.9 N/m with the mesh and the thickness.", "The cut breaks 8.1 Nd–As (3.15 to 3.35 Å), 5.0 Nd–O (2.32 to 2.38 Å), 2.5 Au–As (2.57 to 2.61 Å), 2.0 Nd–Au (3.32 Å) and 0.5 As–As (2.55 Å) bonds per nm², for the two new faces together.", "The slab's two sides differ, so its energy and stress are their means, and any pair of numbers is in the order of the terminations.", "The slab is bare and stoichiometric. A learned potential (PET-OMat) chose its cut and starting positions, from which r²SCAN relaxed it, with its middle held. A reconstruction may have been missed, and no other thickness was tried.", "The values leave out spin–orbit coupling.", "The remaining notes are on the crystal's structure and ground state.", "Nd is calculated as trivalent, with its 4f electrons held in the core, so their moment and levels are left out. Its PAW file is pslibrary's, regenerated with an added f projector that was set by agreement with VASP.", "The ground state's values with spin–orbit coupling are our DFT code's without it, plus the changes that VASP finds in r²SCAN, since our DFT code can't add it with our PAW files that hold 4f electrons in the core."], "caution": "Some of these results are doubtful; see the notes after them.", "structure": {"cell": {"a": 9.225, "c": 14.69}, "sites": [["Nd", "4e", 0, 0, 0.3388], ["Nd", "16i", 0.099, 0.2945, 0.1751], ["Au", "2a", 0, 0, 0], ["Au", "4c", 0, 0.5, 0], ["As", "8h", 0.1284, 0.7523, 0], ["As", "8h", 0.2633, 0.4042, 0], ["O", "4d", 0, 0.5, 0.25], ["O", "16i", 0.1007, 0.803, 0.2549]], "relaxed_in": "r²SCAN", "starting_structure": "a calculated one from the Materials Project", "slab": {"atoms": 124, "thickness_A": 12.6, "surface_cell": {"a": 9.82, "b": 20.63, "gamma": 77.9}}}, "values": {"mean_surface_energy_J_per_m2": 0.85, "work_function_eV": [3.85, 3.39], "mean_tensile_surface_stress_averaged_over_directions_N_per_m": 1.5, "outer_atoms_move_out_from_slab_middle_A": [{"As": -0.18}, {"As": -0.12}]}, "ground_state": {"method": "r²SCAN", "program": "our DFT code", "energy_above_hull_meV_per_atom": 0, "magnetic_order_without_4f_moments": "none"}, "notes_on_the_results": {"notes": ["Relaxing forms new As–As bonds of 2.42 Å in place of severed ones.", "It moves Au atoms by up to 1.4 Å, so the values are of a face that has rearranged, and may no longer end as it was cut.", "Another cut of this face gives 0.84 J/m², as the mean of its two sides."]}, "run_times": {"this_property": ["The learned potential PET-OMat, first guess at the structure, which DFT may not use (31 atoms): 7 s on 4 vCPUs (AMD EPYC).", "The learned potential PET-OMat, screening and relaxations of candidate slabs, 4 runs: from 1.9 min (at most 112 atoms, 1 face) to 5.1 min (at most 178 atoms, 7 faces) on 16 vCPUs, summing to 13 min.", "Our DFT code, r²SCAN relaxation in a fixed cell, 6 runs (cell with vacuum): from 92 s (62 atoms, 16 k-points, 6 steps) to 28 min (124 atoms, 8 k-points, 9 steps) on 16 vCPUs, summing to 56 min.", "Our DFT code, r²SCAN single point, 9 runs: from 2.0 min (31 atoms, 324 k-points) to 16 min (124 atoms, 18 k-points, cell with vacuum) on 16 vCPUs, summing to 63 min.", "Together these used 35 vCPU-hours.", "These runs were for 6 cuts of its faces together."]}}